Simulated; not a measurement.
{"formula": "Pb2HCl5", "space_group": "Cmcm", "property": "relaxed structure and formation energy", "method": {"name": "r²SCAN+rVV10", "program": "dft"}, "notes": ["A learned potential took the relaxation's first steps, and DFT finished it. No distortion of lower symmetry was looked for, except any that an order of spins or orbitals brings, so the crystal may be unstable against one.", "The values with spin–orbit coupling rest on a further run, with no atom moved. All the others leave it out. In our tests on four compounds of Pb, formation energies lay 0.12 eV per atom below measured enthalpies on average without the coupling, and 0.03 below with it.", "The hull is built from a list of measured and predicted phases of these elements, in the same method. Most of those were relaxed by a learned potential and then loosely by DFT, which in a few left the potential's cell as it was.", "Without spin–orbit coupling, which lowers free atoms of Tl, Pb, Bi and Po, the cohesive energy is too high.", "A label such as Cl1 counts that element's sites, in the structure's order.", "The formation energy is relative to fcc Pb, H₂ molecules and Cl₂ molecules.", "Our list of phases has no other structure of this formula, so none was compared.", "Without spin–orbit coupling, the gap in r²SCAN+rVV10 of a halide of Tl or Pb is typically about 10% too narrow.", "With spin–orbit coupling a gap in r²SCAN+rVV10 is usually too narrow, so it needn't be nearer the real one than the gap without."], "caution": "Some of these results are doubtful; see the notes after them.", "values": {"formation_energy_eV_per_atom": -1.125, "energy_above_hull_meV_per_atom": 131, "cohesive_energy_eV_per_atom": 3.01, "band_gap_eV": 3.59, "gap_is_direct": true, "least_direct_gap_eV": 3.59, "density_g_per_cm3": 3.84, "volume_Å3_per_atom": 32.0, "magnetic_order": "none", "formation_energy_with_spin_orbit_eV_per_atom": -1.047, "band_gap_with_spin_orbit_eV": 2.85, "least_direct_gap_with_spin_orbit_eV": 2.86, "dimensions_of_bonding": 3, "is_polar": false, "nearest_neighbours_Å": {"H–Cl": 1.55, "Pb–Cl": 2.73}, "neighbours": {"Pb": "6 Cl at 2.73 to 3.08 Å [PbCl₆ octahedron, uneven bonds, angles 79 to 104°]", "H": "2 Cl at 1.55 Å (175° apart)", "Cl1": "2 Pb at 2.73 Å (120° apart)", "Cl2": "1 H at 1.55 Å and 2 Pb at 2.98 and 3.08 Å (Pb–Cl–Pb 101°)", "Cl3": "3 Pb (1 at 2.84 and 2 at 2.89 Å)"}, "lowest_mixture_of_other_formulas": [{"formula": "PbCl2", "space_group": "Pnma", "share_of_atoms": 0.75, "formation_energy_eV_per_atom": -1.464, "structure_is_from": "the Materials Project"}, {"formula": "HCl", "space_group": "Cmc2_1", "share_of_atoms": 0.25, "formation_energy_eV_per_atom": -0.632, "structure_is_from": "the Materials Project"}], "energy_above_that_mixture_meV_per_atom": 131}, "structure": {"cell": {"a": 5.709, "b": 13.458, "c": 13.327}, "sites": [["Pb", "8f", 0, 0.1573, 0.073], ["H", "4c", 0, 0.9399, 0.25], ["Cl", "4c", 0, 0.2594, 0.25], ["Cl", "8f", 0, 0.0555, 0.6339], ["Cl", "8f", 0, 0.3346, 0.5426]], "relaxed_in": "r²SCAN+rVV10", "before_relaxation": {"source": "a calculated one from the Alexandria database", "space_group": "Cmcm", "cell": {"a": 5.745, "b": 15.471, "c": 13.193}, "sites": [["Pb", "8f", 0, 0.1534, 0.0599], ["H", "4c", 0, 0.9675, 0.25], ["Cl", "4c", 0, 0.2253, 0.25], ["Cl", "8f", 0, 0.0299, 0.6322], ["Cl", "8f", 0, 0.3211, 0.5367]]}}, "notes_on_the_results": {"notes": ["The crystal's relaxation moved far from the starting structure.", "Through its 6 Cl, Pb shares edges with 3 Pb, and corners with 3 Pb (Pb–Cl–Pb 120 to 163°).", "No moments survive from a start with parallel spins.", "The band gap is direct, at the zone-boundary point k = (0.5, 0.5, 0). The valence bands are as high at a point near k = (0.51, 0, 0), to within 0.01 eV. Here k is in the reciprocal axes of the conventional cell."], "on_the_method": {"known_error": "On compounds with a large volume per atom in our tests, it missed measured formation enthalpies by 0.06 eV per atom and volumes by 1.7% on average. Its competing phases and elements may have used any of our builds. Put on one zero, their energies agreed within 0.13 meV per atom in nine of ten, but about one magnetic run in fifty ended in another state."}}, "run_times": {"relaxation_and_ground_state": ["The learned potential PET-MAD, first guess at the structure, which DFT may not use (16 atoms): 13 s on 4 vCPUs (AMD EPYC).", "r²SCAN+rVV10 single point, 2 runs (16 atoms, 16 k-points): 11 s and 42 s (spin-polarised) on 4 vCPUs (Intel Xeon).", "r²SCAN+rVV10 relaxation, 3 runs (16 atoms): from 8 s (16 k-points, 2 steps) to 31 s (16 k-points, 11 steps) on 16 vCPUs (Intel Xeon), summing to 53 s.", "r²SCAN+rVV10 single point with band energies, 2 runs (16 atoms, 16 k-points): 12 s (bands at 28 k-points) and 17 s (bands at 46 k-points) on 16 vCPUs (Intel Xeon).", "r²SCAN+rVV10 single point with band energies (16 atoms, 16 k-points, bands at 10 k-points): 30 s on 4 vCPUs (Intel Xeon).", "r²SCAN+rVV10+SOC single point with band energies, 2 runs (16 atoms, 16 k-points): 12 s (bands at 10 k-points) and 50 s (with a search for the band edges over many further k-points) on 16 vCPUs (Intel Xeon).", "Together these used 45 vCPU-minutes."]}}